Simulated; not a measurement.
{"formula": "Li3SbS3", "space_group": "Pna2_1", "property": "spontaneous polarisation and its reversal", "method": {"name": "r²SCAN, by the Berry phase along a path from a relaxed non-polar structure, at 0 K", "program": "The DFT code, with our own scripts for that structure, the path, the branch and the barrier", "known_error": "In our tests on 22 ferroelectric phases, the polarisation at 0 K was typically 28% from the one measured at finite temperature and usually too high, by half or more in all five with barriers under 5 meV per atom. At worst it was 6.6 times the measured one in SrBi₂Ta₂O₉ and 3.5 times in Sn₂P₂S₆, or 1.9 and 2.3 times other published values, which we took up only after seeing those misses. No measurement tests the barrier or the field."}, "notes": ["The polarisation is the change from the reference, a non-polar structure halfway to the reversed crystal, on the one branch that the Berry phase follows over 7 points of a path from there to the crystal, which are interpolated and not relaxed. It is the charge that this route carries, and one that moves other atoms, or turns whole molecules, can give another size or the opposite sign.", "The reference was relaxed with its symmetry held, and is given with its own axes, origin and order of sites.", "The reference is the top of the path. Another route could be easier.", "The ideal field comes from the path's steepest slope of the energy against the polarisation, with the whole crystal turning over at once. Real crystals switch at far lower fields, by moving the walls between domains, if they don't break down first.", "The search went on to far references, which take a large shear, or a shift of over 1.2 Å for some atom or 0.56 Å as a root mean square.", "Of six far references that were found, DFT was given only the two that a learned potential, PET-OMat, chose after relaxing each itself. No value here is the potential's.", "References were sought only in the crystal's primitive cell. An antipolar order that needs a larger cell wasn't tried, and could lie far lower, even below the crystal.", "The values leave out spin–orbit coupling.", "The remaining notes are on the crystal's structure and ground state.", "The gap in r²SCAN is typically 20 to 30% too narrow, by our tests."], "caution": "The crystal's structure or ground state is in some doubt; see the notes after the results.", "structure": {"cell": {"a": 8.005, "b": 6.796, "c": 10.128}, "sites": [["Li", "4a", 0.06, 0.0436, 0], ["Li", "4a", 0.0888, 0.3458, 0.4585], ["Li", "4a", 0.2431, 0.3747, 0.1588], ["Sb", "4a", 0.2368, 0.3948, 0.7751], ["S", "4a", 0.0368, 0.1384, 0.2663], ["S", "4a", 0.1607, 0.696, 0.4583], ["S", "4a", 0.178, 0.7041, 0.0818]], "relaxed_in": "r²SCAN", "starting_structure": "a calculated one from the Materials Project"}, "values": {"spontaneous_polarisation_μC_per_cm2": 7.7, "switching_barrier_upper_bound_meV_per_atom": 19.6, "polar_well_depth_upper_bound_meV_per_atom": 19.6, "ideal_switching_field_upper_bound_MV_per_cm": 41.3, "its_components_along_the_axes_μC_per_cm2": {"c": 7.7}, "quanta_between_branches_μC_per_cm2": {"c": 29.5}, "shifts_along_the_polarisation_Å": {"Li1": -0.19, "Li2": 0.29, "Li3": 0.51, "Sb": 0.06, "S1": -0.03, "S2": -0.05, "S3": 0.07}, "reference_band_gap_eV": 2.5, "reference_energy_above_the_crystal_meV_per_atom": 19.6, "reference_structure": {"space_group": "Pnma", "cell": {"a": 7.791, "b": 10.081, "c": 6.921}, "sites": [["Li", "4a", 0, 0, 0], ["Li", "8d", 0.1278, 0.0894, 0.35], ["Sb", "4c", 0.2636, 0.25, 0.8757], ["S", "4c", 0.0285, 0.25, 0.1105], ["S", "8d", 0.1669, 0.0558, 0.6909]]}}, "ground_state": {"method": "r²SCAN", "program": "dft", "energy_above_hull_meV_per_atom": 0, "magnetic_order": "none"}, "notes_on_the_results": {"notes": ["The shifts of the crystal's sites run from the reference to the crystal, and are measured from the mean of the S atoms. The largest shift in any direction is 1.07 Å, of Li.", "The path has a gap at every point that was calculated.", "A far one, in space group P2_1/c, lies 139 meV per atom above the crystal. It gives no polarisation, since it has no gap, or one under 0.15 eV, in r²SCAN (whose gaps are usually too narrow).", "A far one, in space group P2/c, lies 142 meV per atom above the crystal. It gives no polarisation, since it has no gap, or one under 0.15 eV, in r²SCAN (whose gaps are usually too narrow).", "The remaining notes are on the crystal's structure and ground state.", "Learned potentials relaxed some other structures of this formula and put them higher, and DFT didn't calculate them, so one may still be lower."]}, "run_times": {"this_property": ["r²SCAN relaxation, 5 runs (28 atoms): from 17 s (36 k-points, 6 steps) to 25 s (24 k-points, 11 steps) on 16 vCPUs (AMD EPYC), summing to 1.7 min.", "r²SCAN single point, 4 runs (28 atoms): from 10 s (72 k-points) to 28 s (168 k-points) on 16 vCPUs (AMD EPYC), summing to 74 s.", "r²SCAN single point with band energies, 3 runs (28 atoms, 24 k-points): from 8 s (bands at 10 k-points) to 13 s (bands at 44 k-points) on 16 vCPUs (AMD EPYC), summing to 31 s.", "r²SCAN single point with Berry-phase polarisation, 7 runs (28 atoms, 60 k-points): 9 to 12 s each on 16 vCPUs (AMD EPYC), summing to 75 s.", "The learned potential PET-OMat, screening of polarisation-switching paths (28 atoms, 6 paths): 35 s on 4 vCPUs (AMD EPYC).", "Together these used 78 vCPU-minutes."]}}